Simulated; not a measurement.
{"formula": "CaCoF5", "space_group": "C2/m", "property": "orbital make-up of the electronic states", "method": {"name": "r²SCAN+U (U = 2.3 eV on Co), with Löwdin's projections of the states", "program": "our DFT code", "known_error": "In our tests on eleven compounds of Cr to Ni, VASP's U, which acts on other orbitals than our DFT code's, gave the d states 1 to 9 points more of the valence edge, in one made the lowest empty state another band's, and moved the d states' centre up by up to 0.4 eV and the anion's p down by up to 0.6 in the five where those were compared, while another choice of orbitals often changes a share by 10 to 60% of itself."}, "notes": ["Our DFT code projects the states on free atoms' orbitals, made orthogonal by Löwdin's method, and our own script averages over energy, so counts and shares are approximate.", "A shell's centre is the mean energy of the middle 80% of its filled states, over all its element's atoms, and its marks are the means around their 10% and 90% points. Its count includes its share of the bonds, so a formally empty shell has one too.", "What a shell has below the lowest energy that is counted, as in the 2s bands of N, O and F, is left out, so its count can be short.", "Energies are from the valence-band top, and states are counted down to −12 eV. A shell may have gaps between its marks, so its centre is a mean and needn't be a level. Weight in a distant band can pull a mark far out, and the centre too.", "The U lowers the filled states of the shell that it acts on and raises the empty ones, so these figures depend on its size.", "The shares of the highest filled and the lowest empty state are means over any states that are degenerate with them. Those within 0.3 eV can differ, since a flatter band nearby can outweigh that state.", "The rest of the states lies in shells that aren't named, such as most elements' outer s, or in no orbital, as between the atoms. Most metals' empty p shells aren't projected on, so their neighbours' counts and shares take in part of that weight.", "The empty d shell of Ca is projected on for the shares, and not for the counts.", "The d shell of Ca is wide enough to take in part of the neighbours' states, so its weight in the filled states can be too high.", "The remaining notes are on the crystal's structure and ground state.", "In our tests on five chlorides and bromides, the gap in r²SCAN with a U was up to 1.5 eV too narrow. We have tested no fluoride, whose gap may be several eV too narrow.", "r²SCAN+U can choose the wrong magnetic order, or give one to a crystal that really has none."], "caution": "The crystal's structure or ground state is in some doubt; see the notes after the results.", "structure": {"cell": {"a": 10.341, "b": 3.854, "c": 6.508, "beta": 128.37}, "sites": [["Ca", "2a", 0, 0, 0], ["Co", "2d", 0, 0.5, 0.5], ["F", "2c", 0, 0, 0.5], ["F", "4i", 0.2735, 0, 0.289], ["F", "4i", 0.4896, 0, 0.1899]], "relaxed_in": "r²SCAN+U (U = 2.3 eV on Co)", "starting_structure": "a calculated one from the Open Quantum Materials Database"}, "values": {"filled_shells": {"Co 3d": {"electrons_per_atom": 6.6, "centre_eV": -4.05, "lower_mark_eV": -6.2, "upper_mark_eV": -0.3}, "F 2p": {"electrons_per_atom": 5.7, "centre_eV": -1.91, "lower_mark_eV": -4.0, "upper_mark_eV": -0.7}}, "shares_within_0.3_eV_of_the_valence_band_top_percent": {"F 2p": 54, "Co 3d": 44, "Ca 3d": 1, "the rest": 2}, "shares_within_0.3_eV_of_the_conduction_band_bottom_percent": {"Co 3d": 88, "F 2p": 11}, "shares_of_the_highest_filled_state_percent": {"F 2p": 73, "Co 3d": 24, "the rest": 2}, "shares_of_the_lowest_empty_state_percent": {"Co 3d": 89, "F 2p": 9, "Ca 3d": 1}}, "ground_state": {"method": "r²SCAN+U", "program": "our DFT code", "energy_above_hull_meV_per_atom": 23, "magnetic_order": "antiferromagnetic"}, "notes_on_the_results": {"notes": ["The remaining notes are on the crystal's structure and ground state.", "The crystal's relaxation began in space group P-1 with 7 atoms in the primitive cell, and ended within 0.03 Å of the higher symmetry of space group C2/m.", "The crystal lies 23 meV per atom above another structure of this formula, one from OQMD in space group C2/c.", "The electrons with a U may settle in several states, and this is the lowest that a search found in this cell."]}, "run_times": {"this_property": ["Our DFT code, r²SCAN+U single point with density of states, 2 runs (14 atoms, 100 k-points, 1,089-point k-mesh for the density of states, spin-polarised): 98 s to 1.7 min each on 16 vCPUs (AMD EPYC).", "Of these, the runs added for the analysis of the shells (methods run: r²SCAN+U) used 27 vCPU-minutes.", "Of these, the runs added for the analysis of the band edges (methods run: r²SCAN+U) used 26 vCPU-minutes.", "A calculation may also rest on runs that weren't added for it."]}}